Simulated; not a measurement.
{"formula": "Cr2As", "space_group": "P-62m", "property": "Bader charges", "method": {"name": "r²SCAN, with Bader's analysis of the density", "program": "our DFT code", "known_error": "In our tests on over 100 crystals, our DFT code's and VASP's mean charges of an element differed by 0.01 e in the median, and by about 0.3 e at most, in perchlorates, where our DFT code's match a calculation with all the electrons."}, "notes": ["Sites are numbered by element in the order of the structure's list, and are given only where an element's atoms differ by 0.05 e or more.", "A Bader charge is not an oxidation state: in a salt it's usually smaller, and in an alloy it also counts how the atoms share the space.", "Our own script averages the atoms' charges, and gives any maximum of the density on a bond between two like atoms of a non-metal or metalloid to those atoms.", "Electrons between the atoms, as in an electride, count as an atom's unless the density has a maximum there.", "The remaining notes are on the crystal's structure and ground state.", "A real form can lie above another if it is made at high pressure or temperature. DFT can also misrank two forms, as r²SCAN puts rutile above anatase, and hcp Co above bcc.", "r²SCAN puts the magnetic metals Cr, Fe and Co too low in energy beside many of their compounds, so one that has been made can seem unstable, most of all where that element is among its competing phases.", "r²SCAN can give a metal moments that are too large, or that the real one lacks, and can choose the wrong order.", "r²SCAN's large moments on Cr made several metals' volumes over 5% too large in our tests."], "caution": "The crystal's structure or ground state is in some doubt; see the notes after the results.", "structure": {"cell": {"a": 6.504, "c": 3.744}, "sites": [["Cr", "3f", 0.4007, 0, 0], ["Cr", "3g", 0.7495, 0, 0.5], ["As", "1a", 0, 0, 0], ["As", "2d", "1/3", "2/3", 0.5]], "relaxed_in": "r²SCAN", "starting_structure": "a calculated one from the Materials Project"}, "values": {"mean_charges_e": {"Cr": 0.7, "As": -1.39}, "charges_of_unlike_sites_e": {"Cr1": 0.78, "Cr2": 0.61, "As1": -1.45, "As2": -1.37}, "mean_basin_volumes_Å3": {"Cr": 12.4, "As": 21.0}}, "ground_state": {"method": "r²SCAN", "program": "our DFT code", "energy_above_hull_meV_per_atom": 89, "magnetic_order": "ferrimagnetic"}, "notes_on_the_results": {"notes": ["The remaining notes are on the crystal's structure and ground state.", "Another structure of this formula, a measured one (COD 9008330) in space group P4/nmm, lies 16 meV per atom below the crystal."]}, "run_times": {"this_property": ["Our DFT code, r²SCAN single point with Bader charges (9 atoms, 832 k-points, spin-polarised): 2.0 min on 4 vCPUs (AMD EPYC)."]}}